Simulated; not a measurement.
{"formula": "La2CoSi", "space_group": "R3m", "property": "magnetic ground state among collinear orders", "method": {"name": "r²SCAN+rVV10", "program": "dft", "known_error": "On metals of V to Ni other than oxides and halides in our tests, it told rightly whether a magnet has a net moment or is an antiferromagnet in 82 of 96, made strong magnets' net moments 14% too large on average, and gave moments to 13 of 22 that have no magnetic order. Its competing phases and elements may have used any of our builds. Put on one zero, their energies agreed within 0.13 meV per atom in nine of ten, but about one magnetic run in fifty ended in another state."}, "notes": ["The moments are spins alone, and a site's is that within a sphere whose radius is about 0.4 of its atom's shortest bond.", "A label such as La1 counts that element's sites, in the structure's order.", "r²SCAN puts the magnetic metals Cr, Fe and Co too low in energy beside many of their compounds, so one that has been made can seem unstable, most of all where that element is among its competing phases.", "Plain r²SCAN's moments in the antiferromagnetic metals that we tested were about right where the measured ones are large, but 1 to 2 μB too high where those are about 2 μB or less. Plain r²SCAN also gives moments, small or large, to many metals that have no magnetic order."], "caution": "Some of these results are doubtful; see the notes after them.", "structure": {"cell": {"a": 4.11, "c": 22.111}, "sites": [["La", "3a", 0, 0, 0], ["La", "3a", 0, 0, 0.1691], ["Co", "3a", 0, 0, 0.4132], ["Si", "3a", 0, 0, 0.7525]], "relaxed_in": "r²SCAN+rVV10", "starting_structure": "a calculated one from the Alexandria database"}, "values": {"magnetic_order": "antiferromagnetic", "kind_of_order_is_decided_in_this_method": true, "net_moment_μB_per_formula_unit": 0.0, "site_moments_μB": {"La1": [0.06, -0.06], "La2": [0.19, -0.19], "Co": [0.82, -0.82]}, "list_of_orders": [{"order": "the ground state's order (spins opposed in none of the Co–Co pairs at 4.08 Å and all at 8.00 Å)", "energy_meV_per_magnetic_atom": -4.8}, {"order": "parallel spins", "energy_meV_per_magnetic_atom": 0}, {"order": "spins opposed in 1/3 of the Co–Co pairs at 4.08 Å and 5/6 at 8.00 Å (0.4 μB on Co)", "energy_meV_per_magnetic_atom": 13.6}, {"order": "no moments", "energy_meV_per_magnetic_atom": 33}]}, "ground_state": {"method": "r²SCAN+rVV10", "program": "dft", "energy_above_hull_meV_per_atom": 75}, "notes_on_the_results": {"notes": ["By their coarse meshes of k-points, the list's energies can be several meV off.", "In a separate calculation of its elastic constants at 0 K, a strain lowered the structure's energy, so it came out mechanically unstable. These values are for it undistorted.", "Spins are parallel out to 7.12 Å, and opposed in all of the Co–Co pairs at 7.74 Å and in none at 8.22 Å. The spins form alternating (001) layers, 7.4 Å apart.", "This is the lowest state found from seven collinear starts. The list's distances and energies, per Co, are from rougher runs with fewer k-points, on the structure relaxed from parallel spins. With the two compared states relaxed and with the full k-points, this state lies 8.5 meV per Co below parallel spins."]}}